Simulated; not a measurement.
{"stack": "monoclinic ZrO₂(010) between TiN(001) electrodes", "model": "The clean cell has 288 atoms and an area of 108 Å², with sides of 10.7 and 10.8 Å. It repeats the electrode and the oxide with no vacuum, so it's a shorted capacitor with two interfaces, whose outer planes of metal are 21.6 Å apart. The electrode is 5 atomic planes of rock-salt TiN(001). It's strained by +3.3% and −2.3% in the plane, to fit the oxide, which has r²SCAN's lattice. The oxide has its exact formula, with no further oxygen for the electrode. From interface 1 to 2, its planes of 8 cations have 12, 12, 16, 16, 16, 16, 13 and 11 O atoms before, between and after them. The electrode has drawn O outwards, so that the oxide's outer layers are rebuilt and have O vacancies of their own. The learned potential PET-MAD annealed its faces from 2200 K, with springs that kept the electrode whole and the layers from mixing. r²SCAN took the lowest of 3 such stacks, tried 14 local disturbances on it (none of the last round lowered it by over 0.06 eV), and relaxed its atoms and period. It is one model, and a real interface has many structures. This stack's scavenging energies on an inner site of N are for the electrode's middle plane. ", "method": "Plane-wave PAW DFT, with waves that fade out about a cutoff of 510 eV and end at 561, a shifted 2×2×1 k-mesh and 0.2 eV of Gaussian smearing, extrapolated to none. The meta-GGA r²SCAN relaxed all the atoms. The screened hybrid HSE06, the meta-GGA LAK and the GGA PBEsol are single points on its structures. Each functional's last run had a search for lower electronic states, and a free spin unless a note says otherwise. A hybrid gives the oxide the widest gap of these, and is the least suited to the metal. The edges of monoclinic ZrO₂ are its own crystal's, unstrained, over the whole zone and with r²SCAN's shift from spin–orbit coupling. The edges are lined up by the potential at the oxide's inner atoms, and followed along its slope to 2 Å from the metal's outer plane.", "known_errors": "Against 10 measured barriers for electrons, in stacks with stoichiometric interfaces, HSE06 was 1.34 eV off on average (42% of their size), mostly too low. That failed our check, as it did no better between like cases than predicting no change. Against 8 measured barriers for electrons, in stacks with oxidised interfaces, HSE06 was 0.80 eV off on average (25% of their size), mostly too low. That failed our check, as it did no better between like cases than predicting no change. A defect's shift of the barrier had the measured sign in 9 of 9 cases in HSE06, as a median over sites, though 7 of those medians were under 0.1 eV. No formation energy or size of a shift was checked.", "notes": ["In PBEsol the oxide's inner atoms hold a little charge at the Fermi level, in the tails of the electrode's states or in states of their own."], "barriers_from_the_fermi_level_eV": {"interface 1": {"electrons": {"HSE06": 0.57, "LAK": 0.39, "r²SCAN": 0.38, "PBEsol": 0.32}, "holes": {"HSE06": 4.64, "LAK": 3.9, "r²SCAN": 3.78, "PBEsol": 3.27}}, "interface 2": {"holes": {"HSE06": 4.67, "LAK": 3.91, "r²SCAN": 3.8, "PBEsol": 3.31}}}, "rise_of_an_electron's_energy_towards_interface_2_eV_per_nm": {"HSE06": {"monoclinic ZrO₂(010)": -0.02}, "LAK": {"monoclinic ZrO₂(010)": -0.01}, "r²SCAN": {"monoclinic ZrO₂(010)": -0.01}, "PBEsol": {"monoclinic ZrO₂(010)": -0.02}}, "bader_electrons_gained_by_the_electrode_per_nm2_of_interface": {"HSE06": -0.94, "LAK": -0.93, "r²SCAN": -0.91, "PBEsol": -0.88}, "states_at_the_fermi_level_per_eV_and_oxide_atom_by_distance_from_interface_1": {"HSE06": {"3 Å": 0.046, "5 Å": 0.003, "8 Å": 0.0, "11 Å": 0.0, "13 Å": 0.0, "16 Å": 0.004, "19 Å": 0.044}, "LAK": {"3 Å": 0.067, "5 Å": 0.029, "8 Å": 0.019, "11 Å": 0.013, "13 Å": 0.009, "16 Å": 0.015, "19 Å": 0.069}, "r²SCAN": {"3 Å": 0.067, "5 Å": 0.024, "8 Å": 0.016, "11 Å": 0.012, "13 Å": 0.008, "16 Å": 0.012, "19 Å": 0.069}, "PBEsol": {"3 Å": 0.076, "5 Å": 0.036, "8 Å": 0.027, "11 Å": 0.023, "13 Å": 0.018, "16 Å": 0.023, "19 Å": 0.099}}, "atoms_with_over_0.2_muB": {"HSE06": {"Zr273": 0.43}, "LAK": {"Zr273": 0.42}, "r²SCAN": {"Zr273": 0.38}}, "bonds_from_the_electrode_to_the_oxide_in_r²SCAN": {"interface 1": {"N–Zr": {"per_nm2": 6.5, "mean_angstrom": 2.34}, "Ti–O": {"per_nm2": 11.1, "mean_angstrom": 2.15}}, "interface 2": {"N–Zr": {"per_nm2": 5.5, "mean_angstrom": 2.39}, "Ti–O": {"per_nm2": 10.1, "mean_angstrom": 2.11}}}, "structure_in_r²SCAN": {"lattice_angstrom": [[10.661, 0.0, 0.0], [3.645, 10.168, 0.0], [0.11, 0.011, 29.977]], "atoms_angstrom": ["N 6.48 8.63 0.06", "N 4.10 6.91 -0.05", "N 10.62 7.77 0.07", "N 8.23 6.08 0.00", "N 5.87 4.40 0.05", "N 3.46 2.73 -0.06", "Ti 8.55 8.13 0.09", "Ti 6.19 6.48 0.06", "Ti 3.80 4.83 0.05", "N 12.36 5.23 0.05", "N 9.97 3.55 -0.16", "N 7.60 1.88 0.07", "N 5.21 0.17 -0.01", "Ti 12.65 7.25 0.08", "Ti 10.27 5.70 0.03", "Ti 7.91 3.98 0.10", "Ti 5.58 2.36 0.03", "Ti 3.17 0.58 0.08", "Ti 0.83 -1.22 0.04", "N 11.76 0.96 -0.12", "N 9.33 -0.71 -0.06", "Ti 12.05 3.20 -0.01", "Ti 9.61 1.46 0.02", "Ti 7.24 -0.24 0.10", "N 8.55 8.21 2.13", "N 6.17 6.51 2.12", "N 3.78 4.82 2.11", "Ti 6.47 8.63 2.14", "Ti 4.10 6.92 2.13", "N 12.69 7.35 2.13", "N 10.30 5.65 2.12", "N 7.93 3.97 2.11", "N 5.53 2.28 2.11", "N 3.15 0.59 2.10", "N 0.76 -1.12 2.10", "Ti 10.63 7.76 2.14", "Ti 8.23 6.09 2.16", "Ti 5.85 4.39 2.15", "Ti 3.45 2.72 2.10", "N 12.06 3.11 2.08", "N 9.67 1.43 2.10", "N 7.29 -0.27 2.15", "Ti 12.36 5.23 2.13", "Ti 10.00 3.53 2.06", "Ti 7.61 1.86 2.15", "Ti 5.22 0.16 2.11", "Ti 11.73 0.99 2.06", "Ti 9.35 -0.68 2.06", "N 6.48 8.63 4.23", "N 4.10 6.93 4.21", "N 10.62 7.78 4.25", "N 8.24 6.08 4.23", "N 5.85 4.39 4.24", "N 3.46 2.70 4.20", "Ti 8.56 8.21 4.23", "Ti 6.17 6.50 4.23", "Ti 3.78 4.81 4.22", "N 12.37 5.24 4.24", "N 9.99 3.54 4.23", "N 7.60 1.85 4.24", "N 5.22 0.16 4.22", "Ti 12.68 7.36 4.23", "Ti 10.31 5.65 4.24", "Ti 7.94 3.96 4.24", "Ti 5.53 2.28 4.22", "Ti 3.14 0.59 4.19", "Ti 0.75 -1.10 4.21", "N 11.74 1.00 4.19", "N 9.36 -0.69 4.23", "Ti 12.04 3.12 4.23", "Ti 9.68 1.42 4.21", "Ti 7.31 -0.28 4.24", "N 8.55 8.20 6.34", "N 6.17 6.52 6.32", "N 3.79 4.82 6.31", "Ti 6.48 8.63 6.32", "Ti 4.09 6.95 6.29", "N 12.69 7.36 6.34", "N 10.31 5.66 6.34", "N 7.92 3.95 6.33", "N 5.53 2.27 6.35", "N 3.15 0.58 6.32", "N 0.77 -1.11 6.32", "Ti 10.61 7.78 6.38", "Ti 8.24 6.08 6.31", "Ti 5.85 4.39 6.35", "Ti 3.47 2.68 6.29", "N 12.06 3.12 6.33", "N 9.67 1.42 6.34", "N 7.29 -0.27 6.34", "Ti 12.38 5.24 6.37", "Ti 9.98 3.54 6.41", "Ti 7.60 1.83 6.33", "Ti 5.21 0.17 6.31", "Ti 11.74 1.01 6.31", "Ti 9.37 -0.69 6.39", "N 6.48 8.63 8.51", "N 4.11 6.95 8.37", "N 10.60 7.77 8.51", "N 8.24 6.07 8.39", "N 5.86 4.39 8.47", "N 3.47 2.69 8.38", "Ti 8.48 8.23 8.39", "Ti 6.17 6.54 8.38", "Ti 3.83 4.82 8.35", "N 12.40 5.26 8.50", "N 9.98 3.54 8.58", "N 7.58 1.81 8.48", "N 5.21 0.15 8.40", "Ti 12.78 7.39 8.39", "Ti 10.24 5.65 8.39", "Ti 7.88 3.93 8.38", "Ti 5.49 2.22 8.43", "Ti 3.17 0.60 8.44", "Ti 0.83 -1.11 8.38", "N 11.74 1.03 8.42", "N 9.39 -0.68 8.57", "Ti 12.13 3.06 8.38", "Ti 9.67 1.42 8.41", "Ti 7.22 -0.23 8.38", "O 19.10 8.21 10.57", "O 15.16 9.10 10.46", "O 21.13 5.61 10.67", "O 14.53 4.81 10.42", "O 19.89 12.56 10.61", "O 15.68 13.40 10.47", "O 23.28 7.45 10.64", "O 16.88 6.54 10.42", "Zr 24.13 13.78 10.77", "Zr 16.32 15.50 10.69", "Zr 23.91 9.48 10.83", "Zr 17.10 8.50 11.00", "Zr 21.52 11.68 11.27", "Zr 16.11 11.66 11.53", "Zr 21.02 7.77 10.68", "Zr 16.53 4.56 10.69", "O 23.79 11.63 10.67", "O 17.35 10.64 10.41", "O 21.70 9.77 10.47", "O 18.96 5.20 12.86", "O 25.11 13.24 12.64", "O 16.72 15.46 12.78", "O 20.34 10.68 12.77", "O 14.85 10.54 12.72", "O 22.13 13.87 10.54", "O 15.95 20.11 12.72", "O 22.28 12.62 13.01", "O 17.47 9.79 12.75", "O 27.79 12.54 12.99", "O 19.78 14.90 12.73", "O 21.24 7.63 12.78", "O 16.02 7.58 12.77", "Zr 24.03 11.60 13.69", "Zr 18.72 11.36 13.76", "Zr 20.10 6.35 13.93", "Zr 14.82 6.12 13.71", "Zr 26.44 14.03 14.09", "Zr 21.25 14.28 14.05", "Zr 21.51 9.31 14.07", "Zr 16.15 9.11 14.18", "O 24.63 12.99 15.09", "O 19.28 13.05 14.72", "O 19.72 8.15 14.74", "O 14.45 7.93 14.74", "O 22.96 10.54 15.23", "O 17.65 10.46 15.27", "O 18.77 5.41 15.38", "O 13.49 5.27 15.26", "O 20.30 10.50 15.38", "O 14.98 10.42 15.36", "O 21.49 5.35 15.04", "O 16.12 5.38 15.23", "O 21.80 13.12 15.70", "O 16.56 13.01 15.62", "O 22.46 8.02 15.56", "O 17.15 8.01 15.66", "Zr 23.56 14.06 16.41", "Zr 18.34 14.04 16.27", "Zr 24.23 9.08 16.25", "Zr 18.92 9.11 16.37", "Zr 21.64 11.36 16.81", "Zr 16.31 11.31 16.80", "Zr 22.63 6.28 16.70", "Zr 17.26 6.27 16.78", "O 23.39 12.40 17.57", "O 18.14 12.37 17.46", "O 24.30 7.34 17.40", "O 18.97 7.37 17.45", "O 24.82 15.08 17.73", "O 19.47 15.04 17.79", "O 20.22 9.95 17.88", "O 14.89 9.92 17.85", "O 22.14 15.05 17.96", "O 16.81 15.04 17.90", "O 22.89 9.95 17.91", "O 17.55 9.96 17.93", "O 26.07 12.42 18.22", "O 20.75 12.44 18.28", "O 21.65 7.33 18.24", "O 16.30 7.31 18.29", "Zr 24.36 11.29 18.98", "Zr 19.03 11.35 18.99", "Zr 19.92 6.27 18.93", "Zr 14.55 6.24 18.90", "Zr 26.17 14.15 19.36", "Zr 20.83 14.18 19.39", "Zr 21.63 9.07 19.40", "Zr 16.30 9.05 19.39", "O 24.42 13.06 20.06", "O 19.07 13.10 20.06", "O 19.89 7.99 20.10", "O 14.54 7.98 20.06", "O 23.09 10.44 20.51", "O 17.77 10.44 20.50", "O 18.62 5.39 20.46", "O 13.27 5.40 20.44", "O 20.43 10.46 20.53", "O 15.11 10.44 20.49", "O 21.28 5.37 20.43", "O 15.94 5.39 20.50", "O 21.70 13.08 20.88", "O 16.43 13.06 20.81", "O 22.52 8.00 20.90", "O 17.25 8.01 20.90", "Zr 23.48 14.11 21.50", "Zr 18.14 14.16 21.52", "Zr 24.30 9.01 21.54", "Zr 18.99 9.04 21.58", "Zr 21.66 11.40 22.09", "Zr 16.39 11.32 21.99", "Zr 22.52 6.23 21.98", "Zr 17.23 6.27 22.00", "O 23.40 12.43 22.70", "O 18.10 12.47 22.65", "O 24.16 7.35 22.72", "O 18.92 7.36 22.83", "O 24.78 14.96 22.93", "O 19.44 15.01 23.06", "O 20.17 10.07 23.02", "O 14.87 9.93 22.98", "O 22.07 15.02 23.10", "O 16.77 14.99 23.09", "O 22.78 10.09 23.47", "O 17.52 10.11 23.37", "O 25.99 12.44 23.31", "O 20.73 12.51 23.57", "O 21.53 7.28 23.47", "O 16.12 7.36 23.32", "Zr 24.45 11.35 24.15", "Zr 19.01 11.59 24.26", "Zr 19.92 5.96 24.12", "Zr 14.49 6.21 24.15", "Zr 26.35 13.97 24.63", "Zr 20.68 14.38 24.70", "Zr 21.25 9.02 24.54", "Zr 16.17 8.96 24.58", "O 24.54 12.81 25.52", "O 19.49 13.05 25.65", "O 20.29 7.40 25.65", "O 14.67 7.79 25.50", "O 21.68 10.06 28.02", "O 17.07 12.78 25.48", "O 18.61 5.23 25.68", "O 13.05 5.65 25.60", "O 19.93 10.25 25.62", "O 15.15 10.46 25.59", "O 21.30 5.01 25.55", "O 15.84 5.55 25.62", "O 19.85 12.38 28.03", "O 15.79 13.17 27.83", "O 22.62 8.68 25.97", "O 17.56 8.28 25.80", "Zr 24.47 13.80 27.41", "Zr 18.09 13.15 27.32", "Zr 23.55 9.45 27.77", "Zr 18.49 6.99 26.91", "Zr 19.73 10.34 27.73", "Zr 15.61 11.00 27.59", "Zr 22.17 6.65 26.54", "Zr 14.98 6.75 27.30", "O 24.21 11.50 27.84", "O 17.65 11.00 27.72", "O 23.59 7.29 27.93", "O 16.86 6.58 27.98", "O 24.68 15.82 27.93", "O 18.17 15.03 27.95", "O 19.37 8.34 28.04", "O 15.05 9.01 27.92"]}, "run_times": ["relaxation with r²SCAN (288 atoms): 156 s on 16 vCPUs (AMD EPYC).", "single point with r²SCAN, 2 runs (288 atoms): 542 to 1,011 s each on 32 vCPUs (AMD EPYC).", "relaxation with r²SCAN (288 atoms): 339 s on 32 vCPUs (AMD EPYC).", "single point with HSE06 (288 atoms): 288 s on one H200.", "single point with LAK (288 atoms): 827 s on 32 vCPUs (AMD EPYC).", "single point with PBEsol (288 atoms): 513 s on 32 vCPUs (AMD EPYC)."]}